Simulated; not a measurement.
{"formula": "CoNi8Rh4", "space_group": "C2/m", "property": "electric field gradients and quadrupole couplings", "method": {"name": "r²SCAN", "program": "our DFT code", "known_error": "In our tests on 74 crystals, none a known magnet or with a U, 83 quadrupole couplings lay typically 10% from the measured ones, but small ones can be far off, and in four salts with nearly degenerate d orbitals Fe's Mössbauer splittings were mostly 1.6 to 3 times too large."}, "notes": ["The gradients are for atoms at rest. Vzz is the tensor's principal value of largest size. A coupling is the size of eQVzz/h, for the isotope's tabulated quadrupole moment Q (Stone, IAEA, INDC(NDS)-0833, 2021). A site's number counts its element's sites in the structure's order.", "The gradient at Ni1, Ni2, Ni3 and Ni4 is less sure than the known error says. In our repeats of gradients over 0.3 × 10²¹ V/m² that passed our other checks, our DFT code's and VASP's sizes differed by over a quarter at 17 of 48 sites of Ni and 12 of 44 of Ir, against 4% of all others.", "The gradients are those of the magnetic state, whose order, uneven filling of the orbitals or slight distortion can give a site a gradient or an asymmetry that the structure's symmetry forbids. Where it makes a site's atoms differ, the largest is given. An NQR line leaves out the hyperfine field of that order, which would split it.", "The remaining notes are on the crystal's structure and ground state.", "r²SCAN puts the magnetic metals Cr, Fe and Co too low in energy beside many of their compounds, so one that has been made can seem unstable, most of all where that element is among its competing phases.", "r²SCAN can give a metal moments that are too large, or that the real one lacks, and can choose the wrong order."], "caution": "The crystal's structure or ground state is in some doubt; see the notes after the results.", "values": {"sites": {"Co": {"Vzz_1e21_V_per_m2": 1.6, "asymmetry": 0.74, "Vzz_axis": "at 46° to its shortest bond (to Rh)", "isotope": "59Co", "quadrupole_coupling_size_MHz": 16.3, "highest_NQR_line_MHz": 3.29}, "Ni1": {"Vzz_1e21_V_per_m2": -1.28, "asymmetry": 0.07, "isotope": "61Ni", "quadrupole_coupling_size_MHz": 5.03, "highest_NQR_line_MHz": 2.51}, "Ni2": {"Vzz_1e21_V_per_m2": 2.45, "asymmetry": 0.27, "isotope": "61Ni", "quadrupole_coupling_size_MHz": 9.59, "highest_NQR_line_MHz": 4.85}, "Ni3": {"Vzz_1e21_V_per_m2": -2.49, "asymmetry": 0.01, "isotope": "61Ni", "quadrupole_coupling_size_MHz": 9.76, "highest_NQR_line_MHz": 4.88}, "Ni4": {"Vzz_1e21_V_per_m2": -0.82, "asymmetry": 0.05, "isotope": "61Ni", "quadrupole_coupling_size_MHz": 3.23, "highest_NQR_line_MHz": 1.62}, "Rh1": {"Vzz_1e21_V_per_m2": -0.66, "asymmetry": 0.43}, "Rh2": {"Vzz_1e21_V_per_m2": -0.71, "asymmetry": 0.15}}}, "structure": {"cell": {"a": 8.135, "b": 3.606, "c": 10.47, "beta": 95.18}, "sites": [["Co", "2a", 0, 0, 0], ["Ni", "4i", 0.082, 0, 0.7727], ["Ni", "4i", 0.229, 0, 0.3055], ["Ni", "4i", 0.3032, 0, 0.076], ["Ni", "4i", 0.4643, 0, 0.6203], ["Rh", "4i", 0.153, 0, 0.5409], ["Rh", "4i", 0.3903, 0, 0.8486]], "relaxed_in": "r²SCAN", "starting_structure": "a calculated one from the Alexandria database"}, "ground_state": {"method": "r²SCAN", "program": "our DFT code", "energy_above_hull_meV_per_atom": 7, "magnetic_order": "ferromagnetic"}, "notes_on_the_results": {"notes": ["By Löwdin's projections, Co's d orbitals hold 7.63 electrons, and dxy + dx²−y² − (dxz + dyz)/2 − dz² is +0.10, with z along the axis of Vzz. These counts move charge from anions to cations, so they compare only between sites with like neighbours, and to about 0.03 electron. A positive imbalance makes Vzz more positive, but uneven p orbitals, which aren't counted, often outweigh it.", "At Ni1, Ni2, Ni3, Ni4, Rh1 and Rh2, a coarser mesh of k-points may change the gradient by up to a quarter, or by 0.04 × 10²¹ V/m² where it is small.", "The remaining notes are on the crystal's structure and ground state.", "The ground state leaves out spin–orbit coupling, which is strong on Rh, and can change or remove the moments, and with them the order and any gap."]}, "run_times": {"this_property": ["Our DFT code, r²SCAN single point with electric field gradients, 2 runs (13 atoms, spin-polarised): 2.5 min (588 k-points) and 2.9 min (1,296 k-points) on 16 vCPUs.", "Our DFT code, r²SCAN single point (13 atoms, 640 k-points, spin-polarised): 2.0 min on 16 vCPUs (AMD EPYC).", "Together these used 2.0 vCPU-hours."]}}